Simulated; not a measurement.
{"formula": "Gd2CuO4", "space_group": "I4/mmm", "property": "relaxed structure and ground state", "method": {"name": "HSEsol", "program": "dft", "in_general": "The crystal is relaxed with density functional theory in a plane-wave PAW code, using HSEsol, a hybrid of PBEsol with a quarter of exact exchange at short range, with spin. DFT starts from a learned potential's guess (PET-MAD or PET-OMat) where that lies near the starting structure, and from the starting structure too where the guess goes far. A few collinear magnetic orders are tried wherever a moment survives, and the relaxation keeps the starting symmetry unless such an order lowers it. All this is at 0 K, for perfectly ordered crystals, without zero-point energy, spin–orbit coupling, a Hubbard U or long-range dispersion forces. Here r²SCAN relaxes each crystal first and searches its magnetic orders. HSEsol then relaxes it again on a coarser k-mesh, and its energy is corrected to the usual mesh by the change that r²SCAN shows between the two. In HSE06, where we tested it, that leaves an error of about 2 meV per atom in an insulator, and up to 20 in a metal. Where both functionals give a crystal no moments and a gap of over 0.15 eV, and r²SCAN shows that the coarser mesh displaces its structure, that is corrected in the same way.", "caveats": ["HSEsol keeps HSE06's screening length, which HSE06's authors chose partly by its agreement with 13 solids' measured band gaps, and this crystal may have been among them."]}, "values": {"volume_Å3_per_atom": 12.43, "density_g_per_cm3": 8.44, "formation_energy_eV_per_atom": -2.811, "band_gap_eV": 2.37, "least_direct_gap_eV": 2.96, "magnetic_order": "antiferromagnetic", "net_spin_moment_μB_per_formula_unit": 0.0, "largest_atomic_spin_moment_μB": 6.85}, "structure": {"cell": {"a": 3.851, "c": 11.732}, "sites": [["Gd", "4e", 0, 0, 0.3502], ["Cu", "2a", 0, 0, 0], ["O", "4c", 0, 0.5, 0], ["O", "4d", 0, 0.5, 0.25]], "relaxed_in": "HSEsol", "starting_structure": "a calculated one from the Materials Project", "before_relaxation": {"space_group": "I4/mmm", "cell": {"a": 3.881, "c": 11.863}, "sites": [["Gd", "4e", 0, 0, 0.3501], ["Cu", "2a", 0, 0, 0], ["O", "4c", 0, 0.5, 0], ["O", "4d", 0, 0.5, 0.25]]}}, "notes_on_the_results": {"notes": ["Relaxed Gd₂CuO₄: space group I4/mmm, 7 atoms in the primitive cell, 12.43 Å³ per atom, 8.44 g/cm³", "Neighbours: Gd has 8 O (4 at 2.26 and 4 at 2.61 Å) [GdO₈ cube]. Cu has 4 O at 1.93 Å [CuO₄ square]. O1 has 2 Cu at 1.93 Å (180° apart) and 4 Gd at 2.61 Å. O2 has 4 Gd at 2.26 Å. The shortest Gd–Cu distance is 3.24 Å, Gd–Gd 3.51 Å and Cu–Cu 3.85 Å.", "Formation energy: −2.811 eV per atom, from ferromagnetic hcp Gd (space group P6_3/mmc), fcc Cu (space group Fm-3m) and O₂ molecules.", "Magnetism: antiferromagnetic, with no net moment. Cu spins are opposed in all of the Cu–Cu pairs at 3.85 Å and in none at 5.45 Å. Gd spins are parallel out to 3.51 Å, and opposed in half of the Gd–Gd pairs at 3.60 Å and in all at 3.85 Å. The pairs of Cu spins that O bridges at over 140° are Cu–O–Cu at 3.85 Å (180°), all opposed. The moments within atomic spheres, whose radii are about 0.4 of each atom's shortest bond and so grow with it, are Gd ±6.85, Cu ±0.64 μB. r²SCAN searched the magnetic orders from nine collinear starts. HSEsol ran two states with opposed spins, and the lowest was then relaxed in it, as were parallel spins. In HSEsol it lies 165 meV per Gd below them. Only one of the two has a gap, so they may differ in the state of their orbitals and not just in the coupling of their spins. Their moments differ in size, with 0.35 μB on an atom of Cu for parallel spins and 0.64 for opposed, so they may differ in their spin state too. So that difference isn't given as the energy between orders. In r²SCAN itself, the best order with opposed spins lies 27 meV per Gd below parallel spins.", "r²SCAN had relaxed the crystal to 12.75 Å³ per atom.", "Band gap (HSEsol): 2.37 eV, indirect. The least direct gap is 2.96 eV. That is in the zone of the magnetic cell, which is twice as large as the crystal's primitive cell and folds its bands. On this structure r²SCAN's gap is 0.31 eV, and its least direct gap is 0.99 eV."]}, "run_times": {"this_calculation": ["r²SCAN single point, 14 runs (spin-polarised): from 19 s (7 atoms, 243 k-points, light settings) to 1.9 min (14 atoms, 64 k-points) on 4 vCPUs, summing to 11 min.", "r²SCAN single point, 6 runs (14 atoms, spin-polarised): from 15 s (256 k-points) to 39 s (640 k-points) on 16 vCPUs, summing to 2.5 min.", "r²SCAN relaxation, 2 runs (spin-polarised, 6 steps): 67 s (7 atoms, 400 k-points) and 2.8 min (14 atoms, 600 k-points) on 16 vCPUs.", "HSEsol single point, 6 runs (spin-polarised): from 46 s (7 atoms, 128 k-points) to 3.5 min (14 atoms, 64 k-points) on 16 vCPUs (AMD EPYC), summing to 13 min.", "PBEsol+U single point, 6 runs (spin-polarised): from 3 s (7 atoms, 32 k-points) to 10 s (14 atoms, 3×3×3 k-mesh) on 4 vCPUs, summing to 41 s.", "PBEsol+U search for the lowest filling of the orbitals, 3 runs (spin-polarised, light settings): from 5 s (7 atoms, 32 k-points) to 93 s (14 atoms, 3×3×3 k-mesh) on 4 vCPUs (Intel Xeon), summing to 1.8 min.", "HSEsol single point, with its SCF unconverged (14 atoms, 64 k-points, spin-polarised): 2.1 min on 16 vCPUs (AMD EPYC).", "HSEsol relaxation, 2 runs (14 atoms, 64 k-points, spin-polarised, 6 steps): 13 to 14 min each on 16 vCPUs.", "r²SCAN single point with band energies, 2 runs (14 atoms, 256 k-points, spin-polarised): 16 s (bands at 21 k-points) and 32 s (bands at 133 k-points) on 16 vCPUs (AMD EPYC).", "HSEsol single point with band energies (14 atoms, 36 k-points, bands at 6 k-points, spin-polarised): 1.9 min on 16 vCPUs (AMD EPYC).", "Together these used 14 vCPU-hours."]}}